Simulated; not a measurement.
{"formula": "Zr4ZnSb", "space_group": "P4/mcc", "property": "orbital make-up of the electronic states", "method": {"name": "r²SCAN, with Löwdin's projections of the states", "program": "our DFT code", "known_error": "In our tests on 61 crystals, our DFT code and VASP agreed within 0.05 eV on a centre and 1 point on a share nine times in ten, but another choice of orbitals often changes a share by 10 to 60% of itself, and typically moves a centre by 0.1 eV, or by 0.3 for an early metal's d and 0.7 for a metal's p."}, "notes": ["Our DFT code projects the states on free atoms' orbitals, made orthogonal by Löwdin's method, and our own script averages over energy, so counts and shares are approximate.", "A shell's centre is the mean energy of the middle 80% of its filled states, over all its element's atoms, and its marks are the means around their 10% and 90% points. Its count includes its share of the bonds, so a formally empty shell has one too.", "In our tests against measurement (in arXiv:1505.05245 and arXiv:2007.11150), r²SCAN put the d states of Zn and Cd 1.6 to 3.2 eV too high.", "Energies are from the Fermi level, and states are counted down to −17 eV. A shell may have gaps between its marks, so its centre is a mean and needn't be a level. Weight in a distant band can pull a mark far out, and the centre too.", "Densities of states are of both spins, and are converged to about 5%, except beside narrow peaks and in dips. Those at the Fermi level are averaged over about 0.1 eV, so beside a steep edge they take in its tail.", "The rest of the states lies in shells that aren't named, such as most elements' outer s, or in no orbital, as between the atoms. Most metals' empty p shells aren't projected on, so their neighbours' counts and shares take in part of that weight.", "These states are calculated without spin–orbit coupling, which would split Sb 5p."], "structure": {"cell": {"a": 6.724, "c": 5.689}, "sites": [["Zr", "8m", 0.1432, 0.3395, 0], ["Zn", "2a", 0, 0, 0.25], ["Sb", "2c", 0.5, 0.5, 0.25]], "relaxed_in": "r²SCAN", "starting_structure": "a calculated one from the Alexandria database"}, "values": {"filled_shells": {"Zr 4d": {"electrons_per_atom": 3.2, "centre_eV": -1.31, "lower_mark_eV": -4.1, "upper_mark_eV": -0.3}, "Zn 3d": {"electrons_per_atom": 9.9, "centre_eV": -7.01, "lower_mark_eV": -7.2, "upper_mark_eV": -6.8}, "Sb 5s": {"electrons_per_atom": 1.5, "centre_eV": -10.44, "lower_mark_eV": -12.2, "upper_mark_eV": -5.3}, "Sb 5p": {"electrons_per_atom": 3.5, "centre_eV": -3.94, "lower_mark_eV": -7.0, "upper_mark_eV": -1.6}}, "states_at_the_fermi_level_per_eV_per_atom": 0.84, "mean_states_per_eV_per_atom_in_ranges_from_the_fermi_level": {"−1.5 to 0 eV": 1.16, "−0.3 to 0 eV": 0.88, "0 to 0.3 eV": 0.71, "0 to 1.5 eV": 0.67}, "shares_at_the_fermi_level_percent": {"Zr 4d": 81, "Sb 5p": 2, "Zn 3d": 1, "the rest": 15}, "states_at_the_fermi_level_per_eV_per_atom_of_its_element": {"Zr 4d": 1.02, "Zn 3d": 0.028, "Sb 5s": 0.02, "Sb 5p": 0.12}}, "ground_state": {"method": "r²SCAN", "program": "our DFT code", "energy_above_hull_meV_per_atom": 102, "magnetic_order": "none"}, "notes_on_the_results": {"notes": ["Within 1.5 eV of the Fermi level the density of states, per eV and atom and averaged over about 0.1 eV, is highest (1.54) at −0.80 eV. It stays above half of that from −1.53 to +0.08 eV, which reaches beyond those 1.5 eV. Within 1.5 eV of the Fermi level it is lowest (0.49) at +0.40 eV."]}, "run_times": {"this_property": ["Our DFT code, r²SCAN single point with density of states (12 atoms, 6×6×6 k-mesh, 1,200-point k-mesh for the density of states): 43 s on 16 vCPUs (Intel Xeon)."]}}